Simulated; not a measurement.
{"material": "amorphous SiO₂/largely crystalline HfO₂ with an oxide layer of 50% Y and 50% Zr", "family": "dipole layers between amorphous silica and largely crystalline hafnia", "design": {"dopant": "Y", "codopant": "Zr", "share": 50}, "added_cations_1e14_per_cm2": {"Y": 3.63, "Zr": 3.63}, "method": "Learned potentials made this structure. NEP89 quenched the two films, and PET-MAD relaxed them, and then, with every mass set to 25 u, melted the middle of the stack at 5000 K, held it at 3200 K for 4.5 ps, cooled it to 1400 K in 9 ps and then to 100 K, and relaxed it. r²SCAN at 500 eV (PAW, Γ point, dipole correction) then relaxed it for up to 12 steps, towards 0.12 eV/Å. Atoms tagged 0 stayed where the potentials put them, and those tagged 2 moved as one body. The undoped stacks' and crystalline oxides' values were calculated beforehand in the DFT code, with the same PAW files. A threshold shift is the vacuum step of a blank, which is the same stack with a layer of HfO₂, less this stack's.", "check_against_measurements": "This method missed its check: for six elements, differences between mean shifts were 0.32 V off, where 0.25 was allowed and predicting no change gives 0.44. That supports a large change's direction, and not its size. The other quantities are unchecked. Measured with Y alone, in other stacks: −0.14 V for 0.1 nm of its oxide, and −0.22 V for 0.7 nm (Zheng et al., IEEE Transactions on Electron Devices, 2022). No measured shift was compared for Zr.", "limits": "There is no silicon channel, gate metal or fixed charge, and the layer was put at the interface by hand. The potentials have no explicit long-range electrostatics. PET-MAD's energies favour large dipoles more than r²SCAN's do, so it probably exaggerates differences between layers. The slab's free faces can set its gap. The melt's height is fixed by an assumed volume for each oxide, which the added thickness mostly repeats.", "note": "This is one small glass. Its step scatters from glass to glass by 0.6 to 1.2 V, depending on the layer, so only the mean of many is a prediction. A state's shares are as the DFT code divides it among the atoms, and another division would give other shares.", "zero_of_the_shifts": "The blank only adds HfO₂ to HfO₂, which should shift nothing, yet its vacuum step lies 0.26 ± 0.05 V from that of the stack with no layer, for an unknown cause. So the zero of these shifts is unsure by about that much, and those from the blank were mostly more negative than the measured ones.", "threshold_shift_of_all_cells_V": {"mean": -0.286, "standard_error": 0.068, "cells": 128, "mean_from_the_stack_with_no_layer": -0.021}, "r2SCAN": {"vacuum_step_hafnia_less_silica_eV": -1.108, "slab_gap_eV": 4.308, "highest_filled_state_shares": {"Si": 0.0, "O": 0.94, "Hf": 0.06, "Zr": 0.0, "Y": 0.0}, "lowest_empty_state_shares": {"Si": 0.01, "O": 0.37, "Hf": 0.15, "Zr": 0.46, "Y": 0.01}, "threshold_shift_V": -0.497, "largest_force_left_eV_per_angstrom": 0.073, "dopants": {"Y": {"effective_coordination_number": 5.38, "oxygen_bond_angstrom": 2.281, "share_of_its_oxygens_on_Si": 0.55, "share_of_its_oxygens_on_Hf": 0.41}, "Zr": {"effective_coordination_number": 4.95, "oxygen_bond_angstrom": 2.067, "share_of_its_oxygens_on_Si": 0.5, "share_of_its_oxygens_on_Hf": 0.28}}, "Si_O_Si_bridges": 39, "oxygens_on_one_Si": 18, "O_O_bonds": 0}, "structure_from_the_learned_potentials": {"cell_angstrom": [10.5, 10.5, 29.0], "elements": "Si Si O O Si O O Si O Si Si Si O O O O Si Si O O O O Si O O O O O Si O Si O O O O O Si O Si O Si O O O O O O O O O Si O Si Si Si Si O Si O O O O O Si Si O O O O O O Si O Hf O Hf O O O O O O O O O Hf O Hf Hf O O O O O O Hf Hf O Hf Hf O O O O O O Hf Hf O Hf Hf Hf O O Hf O Hf O O Hf O Hf O O Hf Hf O Hf O O O O O O Hf O O O O Hf O Hf O O O O O Zr O O O O O O Zr O O Y Zr O Y Zr O Y Y O", "tags": "0110000100011010001011010101101001010110101110000001011100011110110101012221211111212112122112121111211222211121222122222222121122211122112211111111111111111111111111", "positions_angstrom": [[4.136, 7.156, 6.25], [0.458, 10.371, 14.767], [7.803, 2.815, 11.149], [8.192, 3.64, 8.568], [0.783, 10.255, 5.902], [3.46, 0.611, 8.934], [5.888, 6.121, 8.468], [6.27, 2.616, 11.684], [10.328, 5.417, 7.846], [1.398, 2.364, 6.395], [1.23, 7.497, 5.821], [7.148, 8.843, 12.21], [1.74, 9.143, 18.059], [1.045, 3.868, 5.971], [3.047, 2.595, 10.356], [9.166, 0.664, 8.767], [3.33, 0.616, 7.326], [4.938, 7.411, 8.865], [5.233, 5.378, 14.483], [4.761, 0.127, 6.787], [5.579, 9.155, 11.874], [4.027, 5.938, 18.061], [5.347, 4.935, 7.446], [3.279, 0.13, 11.518], [4.253, 4.158, 8.355], [8.023, 10.19, 12.164], [7.31, 9.97, 7.003], [1.457, 6.627, 9.761], [8.986, 6.836, 10.91], [4.71, 5.647, 6.13], [8.705, 3.704, 10.104], [0.608, 2.029, 7.776], [0.932, 1.259, 5.266], [1.101, 0.779, 10.078], [3.703, 7.352, 7.808], [3.21, 4.995, 10.802], [5.804, 9.42, 7.071], [5.402, 3.722, 10.846], [2.898, 5.993, 16.84], [8.168, 1.87, 6.621], [10.478, 1.557, 9.2], [9.794, 10.191, 6.498], [9.401, 9.881, 15.045], [1.524, 9.176, 14.374], [1.209, 5.529, 14.29], [0.265, 6.257, 5.377], [1.03, 7.616, 7.45], [5.348, 8.243, 6.003], [2.071, 10.156, 6.92], [5.714, 8.797, 8.575], [7.937, 3.423, 6.994], [10.099, 2.868, 10.086], [8.584, 0.428, 7.245], [2.703, 1.009, 10.284], [4.011, 3.843, 9.988], [2.756, 6.561, 10.748], [6.418, 3.913, 6.818], [10.377, 4.962, 6.284], [2.784, 7.264, 5.393], [4.119, 7.334, 10.259], [9.995, 7.144, 12.142], [8.811, 5.21, 10.688], [1.445, 6.127, 17.554], [0.256, 6.779, 8.615], [4.798, 0.048, 12.154], [7.602, 7.626, 11.2], [2.973, 2.084, 6.697], [9.521, 7.382, 9.446], [0.846, 8.879, 5.05], [2.468, 6.901, 12.309], [8.918, 4.305, 6.04], [8.134, 2.268, 16.885], [3.434, 0.403, 23.885], [10.054, 7.4, 22.422], [5.92, 2.151, 22.122], [8.388, 5.529, 19.76], [5.918, 5.65, 22.129], [7.286, 7.367, 19.905], [5.586, 3.505, 16.479], [7.208, 3.768, 19.931], [4.399, 2.114, 18.615], [1.708, 2.079, 18.087], [0.669, 9.149, 22.13], [6.562, 7.356, 16.479], [0.667, 5.651, 22.135], [0.349, 7.506, 18.618], [7.245, 0.473, 20.047], [2.141, 2.151, 23.514], [5.615, 0.334, 18.538], [8.683, 3.899, 23.89], [8.644, 2.156, 21.926], [9.774, 7.406, 20.32], [9.849, 0.486, 20.192], [3.397, 2.158, 21.93], [6.974, 2.019, 18.099], [10.054, 3.9, 22.419], [2.856, 2.296, 19.844], [4.535, 7.411, 20.239], [1.995, 2.579, 16.129], [8.488, 2.142, 19.837], [5.919, 9.15, 22.126], [3.215, 7.209, 15.839], [4.522, 4.094, 20.229], [3.395, 9.148, 21.933], [3.432, 3.9, 23.888], [8.641, 5.65, 21.933], [2.14, 5.649, 23.518], [3.116, 9.11, 19.817], [4.349, 9.031, 18.162], [8.299, 9.209, 19.819], [2.14, 9.149, 23.517], [0.548, 0.37, 18.416], [8.683, 0.403, 23.88], [8.681, 7.4, 23.892], [7.389, 9.149, 23.514], [9.425, 6.097, 18.118], [10.057, 0.401, 22.413], [6.242, 3.899, 23.94], [3.392, 5.65, 21.932], [7.391, 2.151, 23.51], [3.432, 7.4, 23.887], [4.807, 0.401, 22.415], [6.244, 0.402, 23.94], [0.992, 3.899, 23.946], [3.063, 5.659, 19.924], [7.389, 5.649, 23.517], [7.295, 8.31, 13.748], [5.709, 3.702, 18.567], [0.994, 0.401, 23.94], [0.991, 7.402, 23.95], [6.241, 7.401, 23.942], [1.969, 0.384, 19.935], [8.238, 5.93, 15.028], [4.563, 0.126, 20.251], [4.803, 3.9, 22.414], [8.643, 9.146, 21.932], [1.97, 4.057, 19.893], [1.928, 7.373, 19.958], [0.669, 2.152, 22.126], [4.804, 7.398, 22.416], [4.777, 0.524, 16.501], [5.84, 7.456, 18.473], [10.207, 7.408, 15.4], [6.609, 5.519, 18.229], [8.279, 3.853, 16.662], [2.86, 4.516, 16.185], [0.237, 1.039, 13.699], [6.564, 5.308, 15.893], [1.282, 0.466, 16.128], [6.889, 9.245, 18.28], [4.807, 0.324, 13.749], [5.604, 1.199, 11.306], [3.436, 2.638, 14.604], [9.687, 9.184, 18.295], [0.841, 7.299, 13.608], [9.362, 1.666, 17.847], [7.568, 1.501, 15.577], [8.598, 1.117, 13.569], [8.26, 7.99, 15.372], [9.65, 3.881, 20.264], [3.301, 4.881, 13.907], [5.285, 1.878, 15.045], [0.331, 3.215, 15.65], [3.146, 9.38, 16.181], [10.111, 5.209, 16.065], [6.435, 2.609, 13.309]]}, "structure_after_r2SCAN": {"cell_angstrom": [10.5, 10.5, 29.0], "elements": "Si Si O O Si O O Si O Si Si Si O O O O Si Si O O O O Si O O O O O Si O Si O O O O O Si O Si O Si O O O O O O O O O Si O Si Si Si Si O Si O O O O O Si Si O O O O O O Si O Hf O Hf O O O O O O O O O Hf O Hf Hf O O O O O O Hf Hf O Hf Hf O O O O O O Hf Hf O Hf Hf Hf O O Hf O Hf O O Hf O Hf O O Hf Hf O Hf O O O O O O Hf O O O O Hf O Hf O O O O O Zr O O O O O O Zr O O Y Zr O Y Zr O Y Y O", "tags": "0110000100011010001011010101101001010110101110000001011100011110110101012221211111212112122112121111211222211121222122222222121122211122112211111111111111111111111111", "positions_angstrom": [[4.136, 7.156, 6.25], [0.361, 10.413, 14.194], [7.786, 2.757, 11.061], [8.192, 3.64, 8.568], [0.783, 10.255, 5.902], [3.46, 0.611, 8.934], [5.888, 6.121, 8.468], [6.205, 2.612, 11.476], [10.328, 5.417, 7.846], [1.398, 2.364, 6.395], [1.23, 7.497, 5.821], [7.07, 8.846, 11.955], [1.427, 9.196, 17.452], [1.045, 3.868, 5.971], [2.974, 2.613, 10.315], [9.166, 0.664, 8.767], [3.33, 0.616, 7.326], [4.938, 7.411, 8.865], [5.049, 5.488, 13.937], [4.761, 0.127, 6.787], [5.508, 9.137, 11.578], [3.808, 5.955, 17.471], [5.347, 4.935, 7.446], [3.206, 0.111, 11.434], [4.253, 4.158, 8.355], [7.952, 10.167, 11.751], [7.31, 9.97, 7.003], [1.444, 6.584, 9.732], [8.909, 6.828, 10.832], [4.71, 5.647, 6.13], [8.72, 3.694, 10.084], [0.608, 2.029, 7.776], [0.932, 1.259, 5.266], [1.063, 0.742, 10.037], [3.703, 7.352, 7.808], [3.191, 4.987, 10.824], [5.804, 9.42, 7.071], [5.399, 3.745, 10.664], [2.618, 5.954, 16.32], [8.168, 1.87, 6.621], [10.463, 1.558, 9.186], [9.794, 10.191, 6.498], [9.347, 9.885, 14.531], [1.447, 9.242, 13.851], [0.93, 5.424, 13.918], [0.265, 6.257, 5.377], [1.03, 7.616, 7.45], [5.348, 8.243, 6.003], [2.071, 10.156, 6.92], [5.714, 8.797, 8.575], [7.937, 3.423, 6.994], [10.117, 2.874, 10.079], [8.584, 0.428, 7.245], [2.642, 1.021, 10.239], [3.953, 3.842, 9.94], [2.735, 6.565, 10.701], [6.418, 3.913, 6.818], [10.377, 4.962, 6.284], [2.784, 7.264, 5.393], [4.1, 7.31, 10.238], [9.878, 7.234, 12.054], [8.805, 5.19, 10.675], [1.266, 6.004, 17.225], [0.256, 6.779, 8.615], [4.762, 0.02, 11.92], [7.476, 7.533, 11.055], [2.973, 2.084, 6.697], [9.494, 7.378, 9.396], [0.846, 8.879, 5.05], [2.403, 6.91, 12.233], [8.918, 4.305, 6.04], [7.848, 2.294, 16.329], [3.053, 0.469, 23.257], [9.673, 7.467, 21.794], [5.539, 2.218, 21.494], [8.026, 5.586, 19.159], [5.537, 5.716, 21.501], [6.948, 7.436, 19.344], [5.316, 3.626, 15.928], [6.838, 3.817, 19.379], [4.104, 2.195, 18.058], [1.393, 2.132, 17.49], [0.288, 9.215, 21.501], [6.318, 7.404, 15.966], [0.285, 5.718, 21.507], [0.025, 7.555, 17.914], [6.903, 0.54, 19.454], [1.76, 2.218, 22.886], [5.306, 0.401, 18.002], [8.301, 3.966, 23.262], [8.262, 2.222, 21.298], [9.439, 7.542, 19.648], [9.492, 0.498, 19.564], [3.015, 2.224, 21.302], [6.671, 2.119, 17.522], [9.672, 3.967, 21.79], [2.519, 2.346, 19.238], [4.165, 7.461, 19.632], [1.728, 2.567, 15.535], [8.142, 2.212, 19.234], [5.538, 9.216, 21.498], [2.758, 7.159, 15.259], [4.137, 4.193, 19.62], [3.013, 9.215, 21.305], [3.051, 3.967, 23.26], [8.259, 5.716, 21.305], [1.759, 5.716, 22.89], [2.757, 9.146, 19.204], [4.044, 9.049, 17.581], [8.0, 9.271, 19.19], [1.759, 9.216, 22.889], [0.24, 0.416, 17.814], [8.302, 0.47, 23.252], [8.3, 7.467, 23.264], [7.008, 9.215, 22.886], [9.11, 6.099, 17.538], [9.676, 0.467, 21.785], [5.86, 3.966, 23.311], [3.01, 5.716, 21.304], [7.01, 2.218, 22.882], [3.05, 7.466, 23.258], [4.426, 0.468, 21.787], [5.862, 0.469, 23.311], [0.61, 3.965, 23.317], [2.634, 5.713, 19.286], [7.008, 5.716, 22.888], [7.18, 8.482, 13.533], [5.359, 3.812, 18.01], [0.613, 0.468, 23.312], [0.61, 7.469, 23.321], [5.86, 7.468, 23.314], [1.612, 0.434, 19.335], [8.129, 6.114, 14.587], [4.187, 0.195, 19.649], [4.422, 3.967, 21.786], [8.262, 9.213, 21.303], [1.595, 4.076, 19.362], [1.552, 7.461, 19.364], [0.288, 2.219, 21.498], [4.423, 7.465, 21.788], [4.445, 0.61, 16.058], [5.529, 7.506, 17.928], [10.175, 7.462, 15.373], [6.367, 5.575, 17.668], [7.982, 3.863, 15.99], [2.605, 4.472, 15.691], [0.122, 1.065, 13.121], [6.378, 5.403, 15.326], [1.144, 0.501, 15.555], [6.571, 9.303, 17.694], [4.788, 0.252, 13.503], [5.54, 1.201, 11.076], [3.234, 2.64, 14.052], [9.317, 9.232, 17.572], [0.736, 7.291, 13.497], [9.077, 1.744, 17.288], [7.336, 1.402, 15.102], [8.474, 1.133, 13.138], [8.161, 8.101, 15.146], [9.289, 3.944, 19.634], [3.102, 4.902, 13.431], [5.062, 1.949, 14.652], [0.02, 3.116, 15.1], [2.976, 9.418, 15.614], [9.857, 5.119, 15.611], [6.272, 2.688, 13.075]]}, "run_times": ["melt and quench of 2 cells with the learned potential PET-MAD, 64 runs (166 atoms): 2,063 to 6,118 s each on 4 vCPUs (AMD EPYC, Intel Xeon).", "r²SCAN relaxation, 128 runs (166 atoms): 125 to 1,102 s each on 16 vCPUs (AMD EPYC, Intel Xeon).", "HSE06 single point, 4 runs (166 atoms): 423 to 1,475 s each on 16 vCPUs (AMD EPYC, Intel Xeon)."]}